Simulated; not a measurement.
{"formula": "CsOH", "space_group": "Cmc2_1", "property": "cell", "units": {"volume": "Å³ per atom", "a": "Å", "b": "Å", "c": "Å"}, "notes": ["A calculated cell leaves out zero-point and thermal expansion, unless its method names them.", "The starting structure is a calculated one from the Materials Project, with 6 atoms in the primitive cell.", "At room temperature it is in Cmcm, with each H in one of two places at random. This is an ordered model of it.", "A method without structure_from relaxed the crystal itself. Its time sums all of its runs on this crystal, with any search of magnetic orders. A method with structure_from starts from that ground state, whose runs its time leaves out, and so does one with relaxed_again_from, which then relaxes the crystal by its own method. Runs on elements and free atoms, which many crystals share, are mostly left out too. Machines differ, so like runs' times can differ severalfold. K-points are counted before symmetry."], "calculated": {"learned potentials": [{"method": "MACE-MPA-0 (a learned potential that was trained on PBE), at its own relaxed structure and not DFT's", "program": "UPET 0.3.1; MACE 0.3.16; ASE 3.30", "calculation": "a look by learned potentials", "values": {"volume": 20.35}, "vCPU_hours": 0.55, "longest_run": "The learned potentials MACE-MPA-0, PET-MAD, PET-OMat and PET-OMATPES, relaxation in each (24 atoms): 58 s on 4 vCPUs (AMD EPYC)", "time_is_shared_with": ["PET-MAD", "PET-OMATPES", "PET-OMat"]}, {"method": "PET-MAD (a learned potential that was trained on r²SCAN), at its own relaxed structure and not DFT's", "program": "UPET 0.3.1; MACE 0.3.16; ASE 3.30", "calculation": "a look by learned potentials", "values": {"volume": 18.33}, "vCPU_hours": 0.55, "longest_run": "The learned potentials MACE-MPA-0, PET-MAD, PET-OMat and PET-OMATPES, relaxation in each (24 atoms): 58 s on 4 vCPUs (AMD EPYC)", "time_is_shared_with": ["PET-OMATPES", "PET-OMat", "MACE-MPA-0"]}, {"method": "PET-OMat (a learned potential that was trained on PBE), at its own relaxed structure and not DFT's", "program": "UPET 0.3.1; MACE 0.3.16; ASE 3.30", "calculation": "a look by learned potentials", "values": {"volume": 19.82}, "vCPU_hours": 0.55, "longest_run": "The learned potentials MACE-MPA-0, PET-MAD, PET-OMat and PET-OMATPES, relaxation in each (24 atoms): 58 s on 4 vCPUs (AMD EPYC)", "time_is_shared_with": ["PET-MAD", "PET-OMATPES", "MACE-MPA-0"]}, {"method": "PET-OMATPES (a learned potential that was trained on r²SCAN), at its own relaxed structure and not DFT's", "program": "UPET 0.3.1; MACE 0.3.16; ASE 3.30", "calculation": "a look by learned potentials", "values": {"volume": 18.48}, "vCPU_hours": 0.55, "longest_run": "The learned potentials MACE-MPA-0, PET-MAD, PET-OMat and PET-OMATPES, relaxation in each (24 atoms): 58 s on 4 vCPUs (AMD EPYC)", "time_is_shared_with": ["PET-MAD", "PET-OMat", "MACE-MPA-0"]}], "the local density approximation": [{"method": "LDA", "program": "our DFT code", "values": {"volume": 16.19, "a": 4.216, "b": 10.83, "c": 4.256}, "vCPU_hours": 0.05, "longest_run": "Our DFT code, LDA relaxation (6 atoms, 100 k-points, 8 steps): 11 s on 4 vCPUs (Intel Xeon)"}], "GGAs": [{"method": "AM05", "program": "VASP 6.6.1", "values": {"volume": 18.51, "a": 4.371, "b": 11.342, "c": 4.48}}, {"method": "BLYP", "program": "our DFT code", "values": {"volume": 41.39}, "vCPU_hours": 0.12, "longest_run": "Our DFT code, BLYP relaxation (6 atoms, 96 k-points, 30 steps): 41 s on 4 vCPUs (Intel Xeon)"}, {"method": "PBE", "program": "VASP 6.6.1", "values": {"volume": 19.84, "a": 4.448, "b": 11.759, "c": 4.552}}, {"method": "PBE", "program": "our DFT code", "values": {"volume": 19.84, "a": 4.448, "b": 11.758, "c": 4.551}, "vCPU_hours": 0.026, "longest_run": "Our DFT code, PBE relaxation (6 atoms, 96 k-points, 9 steps): 6 s on 4 vCPUs (AMD EPYC)"}, {"method": "PBEsol", "program": "our DFT code", "values": {"volume": 17.48, "a": 4.304, "b": 11.115, "c": 4.385}, "vCPU_hours": 0.051, "longest_run": "Our DFT code, PBEsol relaxation (6 atoms, 96 k-points, 7 steps): 10 s on 4 vCPUs (Intel Xeon)"}, {"method": "PBEsol", "program": "VASP 6.6.1", "values": {"volume": 17.48, "a": 4.303, "b": 11.125, "c": 4.383}}, {"method": "revPBE", "program": "our DFT code", "values": {"volume": 30.28}, "vCPU_hours": 0.11, "longest_run": "Our DFT code, revPBE relaxation (6 atoms, 96 k-points, 21 steps): 29 s on 4 vCPUs (Intel Xeon)"}, {"method": "RPBE", "program": "our DFT code", "values": {"volume": 27.92}, "vCPU_hours": 0.084, "longest_run": "Our DFT code, RPBE relaxation (6 atoms, 96 k-points, 14 steps): 19 s on 4 vCPUs (Intel Xeon)"}], "GGAs with dispersion forces": [{"method": "BEEF-vdW", "program": "VASP 6.6.1", "values": {"volume": 22.96, "a": 4.54, "b": 13.164, "c": 4.611}, "notes_on_the_results": {"notes": ["Its relaxed structure has space group Cmcm, to within 0.1 Å."]}}, {"method": "optB86b-vdW", "program": "VASP 6.6.1", "values": {"volume": 18.07, "a": 4.324, "b": 11.357, "c": 4.415}}, {"method": "optB88-vdW", "program": "VASP 6.6.1", "values": {"volume": 18.36, "a": 4.34, "b": 11.434, "c": 4.441}}, {"method": "PBE+D3", "program": "our DFT code", "values": {"volume": 18.6, "a": 4.377, "b": 11.434, "c": 4.459}, "vCPU_hours": 0.041, "longest_run": "Our DFT code, PBE+D3 relaxation (6 atoms, 96 k-points, 6 steps): 9 s on 4 vCPUs (Intel Xeon)"}, {"method": "rev-vdW-DF2", "program": "VASP 6.6.1", "values": {"volume": 18.22, "a": 4.334, "b": 11.361, "c": 4.441}}, {"method": "revPBE+D3", "program": "our DFT code", "values": {"volume": 19.69, "a": 4.457, "b": 11.755, "c": 4.51}, "vCPU_hours": 0.047, "longest_run": "Our DFT code, revPBE+D3 relaxation (6 atoms, 96 k-points, 8 steps): 10 s on 4 vCPUs (Intel Xeon)"}, {"method": "rVV10", "program": "VASP 6.6.1", "values": {"volume": 18.4, "a": 4.352, "b": 11.421, "c": 4.443}}, {"method": "vdW-DF-cx", "program": "VASP 6.6.1", "values": {"volume": 17.82, "a": 4.306, "b": 11.268, "c": 4.407}}, {"method": "vdW-DF2", "program": "VASP 6.6.1", "values": {"volume": 20.57, "a": 4.476, "b": 12.009, "c": 4.592}}, {"method": "vdW-DF3-opt2", "program": "VASP 6.6.1", "values": {"volume": 17.89, "a": 4.313, "b": 11.292, "c": 4.408}}], "meta-GGAs": [{"method": "LAK", "program": "VASP 6.6.1", "values": {"volume": 18.93, "a": 4.367, "b": 11.531, "c": 4.511}}, {"method": "MS2", "program": "VASP 6.6.1", "values": {"volume": 18.62, "a": 4.345, "b": 11.441, "c": 4.495}}, {"method": "revTPSS", "program": "VASP 6.6.1", "values": {"volume": 18.67, "a": 4.345, "b": 11.401, "c": 4.522}}, {"method": "r²SCAN", "program": "our DFT code", "values": {"volume": 18.55, "a": 4.334, "b": 11.424, "c": 4.495}, "vCPU_hours": 0.049, "longest_run": "Our DFT code, r²SCAN single point (6 atoms, 420 k-points): 11 s on 4 vCPUs (Intel Xeon)"}, {"method": "r²SCAN", "program": "VASP 6.6.1", "values": {"volume": 18.53, "a": 4.334, "b": 11.415, "c": 4.495}}, {"method": "r²SCAN", "program": "ABINIT 10.8.3", "values": {"volume": 18.63, "a": 4.334, "b": 11.447, "c": 4.505}}, {"method": "r²SCAN+D3", "program": "our DFT code", "values": {"volume": 18.14, "a": 4.306, "b": 11.342, "c": 4.458}, "vCPU_hours": 0.05, "longest_run": "Our DFT code, r²SCAN+D3 relaxation (6 atoms, 96 k-points, 7 steps): 10 s on 4 vCPUs (Intel Xeon)"}, {"method": "r²SCAN+D4", "program": "our DFT code", "values": {"volume": 18.31, "a": 4.316, "b": 11.379, "c": 4.474}, "vCPU_hours": 0.049, "longest_run": "Our DFT code, r²SCAN+D4 relaxation (6 atoms, 96 k-points, 5 steps): 10 s on 4 vCPUs (Intel Xeon)"}, {"method": "r²SCAN+rVV10", "program": "our DFT code", "values": {"volume": 17.82, "a": 4.281, "b": 11.271, "c": 4.432}, "vCPU_hours": 0.044, "longest_run": "Our DFT code, r²SCAN+rVV10 relaxation (6 atoms, 96 k-points, 6 steps): 11 s on 4 vCPUs (Intel Xeon)"}, {"method": "SCAN", "program": "VASP 6.6.1", "values": {"volume": 18.2, "a": 4.309, "b": 11.319, "c": 4.477}}], "hybrid functionals": [{"method": "B3LYP", "program": "our DFT code", "values": {"volume": 30.54}, "vCPU_hours": 0.35, "longest_run": "Our DFT code, B3LYP relaxation (6 atoms, 36 k-points, 23 steps): 35 s on 16 vCPUs (AMD EPYC)"}, {"method": "HSE06", "program": "our DFT code", "values": {"volume": 19.35, "a": 4.406, "b": 11.723, "c": 4.496}, "vCPU_hours": 0.19, "longest_run": "Our DFT code, HSE06 relaxation (6 atoms, 36 k-points, 7 steps): 18 s on 16 vCPUs (Intel Xeon)"}, {"method": "HSE06", "program": "VASP 6.6.1", "values": {"volume": 19.31, "a": 4.398, "b": 11.678, "c": 4.512}}, {"method": "HSE06+D3", "program": "our DFT code", "values": {"volume": 17.65, "a": 4.289, "b": 11.23, "c": 4.397}, "vCPU_hours": 0.19, "longest_run": "Our DFT code, HSE06 single point with band energies (6 atoms, 75 k-points, bands at 5 k-points): 14 s on 16 vCPUs (Intel Xeon)"}, {"method": "HSEsol", "program": "our DFT code", "values": {"volume": 17.59, "a": 4.295, "b": 11.186, "c": 4.395}, "vCPU_hours": 0.34, "longest_run": "Our DFT code, HSEsol relaxation (6 atoms, 36 k-points, 6 steps): 37 s on 16 vCPUs (Intel Xeon)"}, {"method": "PBE0", "program": "our DFT code", "values": {"volume": 19.15, "a": 4.386, "b": 11.612, "c": 4.513}, "vCPU_hours": 0.19, "longest_run": "Our DFT code, PBE0 single point with band energies (6 atoms, 48 k-points, bands at 1 k-point): 16 s on 16 vCPUs (Intel Xeon)"}, {"method": "r²SCAN0", "program": "our DFT code", "values": {"volume": 18.33, "a": 4.306, "b": 11.385, "c": 4.486}, "vCPU_hours": 0.17, "longest_run": "Our DFT code, r²SCAN single point with band energies (6 atoms, 96 k-points, bands at 104 k-points): 13 s on 4 vCPUs (Intel Xeon)"}, {"method": "r²SCANh", "program": "our DFT code", "values": {"volume": 18.47, "a": 4.321, "b": 11.41, "c": 4.495}, "vCPU_hours": 0.18, "longest_run": "Our DFT code, r²SCANh relaxation (6 atoms, 36 k-points, 4 steps): 18 s on 16 vCPUs (Intel Xeon)"}]}, "without_a_value": [{"methods": ["r²SCAN-L in VASP"], "why": "Our set-up doesn't run it."}, {"methods": ["OFR2 in VASP"], "why": "Our set-up doesn't run it."}], "notes_on_the_results": {"notes_on_several_methods": [{"methods": ["BLYP", "revPBE", "RPBE", "B3LYP"], "note": "Its relaxed structure has space group Cmcm."}]}}